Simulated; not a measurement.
{"formula": "NaFe3(SO4)2(OH)6", "space_group": "C2", "property": "band gap", "method": {"name": "HSE06, without phonons or spin–orbit coupling", "program": "dft", "known_error": "In our tests on 44 magnetic insulators of 3d metals, HSE06 missed the measured gap, mostly an edge of absorption, by 0.7 eV on average, and was usually too wide."}, "notes": ["Whether the gap is direct is judged in the zone of the magnetic cell, which is twice as large as the crystal's primitive cell and folds its bands.", "Excitations within a partly filled d shell can absorb light far below this gap.", "The remaining notes are on the crystal's structure and ground state.", "r²SCAN+U can choose the wrong magnetic order, or give one to a crystal that really has none."], "caution": "The crystal's structure or ground state is in some doubt; see the notes after the results.", "structure": {"cell": {"a": 11.782, "b": 7.344, "c": 6.936, "beta": 121.2}, "sites": [["Na", "2a", 0, 0, 0], ["Fe", "2b", 0, 0.9812, 0.5], ["Fe", "4c", 0.249, 0.7322, 0.9998], ["H", "4c", 0.012, 0.688, 0.6936], ["H", "4c", 0.0126, 0.2781, 0.6919], ["H", "4c", 0.1931, 0.4824, 0.7183], ["S", "4c", 0.1868, 0.4819, 0.3141], ["O", "4c", 0.069, 0.1704, 0.7434], ["O", "4c", 0.07, 0.7944, 0.7421], ["O", "4c", 0.098, 0.4828, 0.4036], ["O", "4c", 0.1613, 0.3165, 0.1744], ["O", "4c", 0.1615, 0.6471, 0.1742], ["O", "4c", 0.1734, 0.9818, 0.4955], ["O", "4c", 0.2426, 0.4826, 0.8827]], "relaxed_in": "r²SCAN+U (U = 2.5 eV on Fe)", "starting_structure": "a measured one from the Crystallography Open Database"}, "values": {"band_gap_eV": 3.63, "gap_type": "indirect", "least_direct_gap_eV": 3.68, "sizes_of_the_largest_moments_within_atomic_spheres_μB": {"Fe": 4.08}}, "ground_state": {"method": "r²SCAN+U", "program": "dft", "energy_above_hull_meV_per_atom": 0, "band_gap_eV": 2.56, "magnetic_order": "antiferromagnetic"}, "notes_on_the_results": {"notes": ["The remaining notes are on the crystal's structure and ground state.", "The crystal's relaxation began in space group R-3m with 26 atoms in the primitive cell, and didn't keep that symmetry.", "In rougher runs, whose k-points may differ, another magnetic order has nearly the lowest one's energy, and a gap in r²SCAN+U that is about 0.3 eV narrower.", "A non-collinear magnetic order, of which none was calculated, is likely to be lower."]}, "run_times": {"this_property": ["HSE06 single point with band energies (52 atoms, 18 k-points, bands at 7 k-points, spin-polarised): 90 s on 32 vCPUs (AMD EPYC)."]}}